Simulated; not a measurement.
{"formula": "Sc2Mg2Zn15", "space_group": "R-3m", "property": "relaxed structure and formation energy", "method": {"name": "r²SCAN", "program": "dft", "known_error": "On alloys and other crystals with few anions or none in our tests, it missed measured formation enthalpies by 0.05 eV per atom and volumes by 1.5% on average. Its competing phases and elements may have used any of our builds. Put on one zero, their energies agreed within 0.13 meV per atom in nine of ten, but about one magnetic run in fifty ended in another state."}, "notes": ["A learned potential took the relaxation's first steps, and DFT finished it. No distortion of lower symmetry was looked for, except any that an order of spins or orbitals brings, so the crystal may be unstable against one.", "The hull is built from a list of measured and predicted phases of these elements, in the same method. Most of those were relaxed by a learned potential and then loosely by DFT, which in a few left the potential's cell as it was.", "In our tests the cohesive energies of 22 transition metals missed by 0.4 eV per atom on average, and a compound carries its elements' errors in proportion.", "The states at the Fermi level are averaged over about 0.1 eV.", "A label such as Zn1 counts that element's sites, in the structure's order.", "The formation energy is relative to hcp Sc (ferromagnetic in r²SCAN, unlike the real metal; the moments lower that metal by about 40 meV per Sc atom), hcp Mg and hcp Zn.", "Our list of phases has no other structure of this formula, so none was compared."], "values": {"formation_energy_eV_per_atom": -0.197, "energy_above_hull_meV_per_atom": 38, "cohesive_energy_eV_per_atom": 1.96, "band_gap_eV": 0.0, "states_at_fermi_level_per_eV_per_atom": 0.27, "unenhanced_sommerfeld_coefficient_mJ_per_K2_per_mol_of_atoms": 0.63, "density_g_per_cm3": 6.32, "volume_Å3_per_atom": 15.48, "magnetic_order": "none", "dimensions_of_bonding": 3, "is_polar": false, "nearest_neighbours_Å": {"Zn–Zn": 2.49, "Mg–Zn": 2.68, "Sc–Zn": 3.05}, "neighbours": {"Sc": "18 Zn at 3.05 to 3.44 Å and 1 Mg at 3.09 Å", "Mg": "12 Zn (3 at 2.68, 3 at 2.84 and 6 at 3.01 Å), 1 Mg at 2.75 Å and 1 Sc at 3.09 Å", "Zn1": "8 Zn (4 at 2.55 and 4 at 2.62 Å), 2 Mg at 2.68 Å and 2 Sc at 3.44 Å [icosahedron]", "Zn2": "8 Zn at 2.55 to 2.74 Å, 2 Mg at 3.01 Å and 2 Sc at 3.10 Å", "Zn3": "8 Zn at 2.49 to 2.74 Å, 1 Mg at 2.84 Å and 3 Sc (1 at 3.05, 1 at 3.32 and 1 at 3.39 Å) [distorted icosahedron]"}, "lowest_mixture_of_other_formulas": [{"formula": "Sc3Zn17", "space_group": "Im-3", "share_of_atoms": 0.658, "formation_energy_eV_per_atom": -0.263, "structure_is_from": "the Materials Project"}, {"formula": "MgZn2", "space_group": "P6_3/mmc", "share_of_atoms": 0.316, "formation_energy_eV_per_atom": -0.165, "structure_is_from": "the Materials Project"}, {"formula": "ScZn3", "space_group": "Pnma", "share_of_atoms": 0.026, "formation_energy_eV_per_atom": -0.359, "structure_is_by_analogy": true}], "energy_above_that_mixture_meV_per_atom": 38}, "structure": {"cell": {"a": 8.86, "c": 12.977}, "sites": [["Sc", "6c", 0, 0, 0.3441], ["Mg", "6c", 0, 0, 0.106], ["Zn", "9d", 0.5, 0, 0.5], ["Zn", "18f", 0.3019, 0, 0], ["Zn", "18h", 0.1599, 0.8401, 0.4839]], "relaxed_in": "r²SCAN", "before_relaxation": {"source": "a calculated one from the Alexandria database", "space_group": "R-3m", "cell": {"a": 8.971, "c": 13.172}, "sites": [["Sc", "6c", 0, 0, 0.3454], ["Mg", "6c", 0, 0, 0.1067], ["Zn", "9d", 0.5, 0, 0.5], ["Zn", "18f", 0.3024, 0, 0], ["Zn", "18h", 0.1596, 0.8404, 0.4835]]}}, "notes_on_the_results": {"notes": ["No lower state came from starting with parallel or opposed spins.", "Its electrons could fill whole bands, but these overlap the next by at least 0.81 eV."]}, "run_times": {"relaxation_and_ground_state": ["The learned potential PET-MAD, first guess at the structure, which DFT may not use (19 atoms): 12 s on 4 vCPUs (AMD EPYC).", "r²SCAN single point, 3 runs (19 atoms): from 7 s (112 k-points, light settings) to 20 s (32 k-points, spin-polarised) on 4 vCPUs, summing to 34 s.", "r²SCAN single point, 9 runs: from 5 s (19 atoms, 112 k-points, spin-polarised, light settings) to 48 s (38 atoms, 64 k-points, spin-polarised, light settings) on 16 vCPUs, summing to 2.6 min.", "r²SCAN relaxation (19 atoms, 175 k-points, 4 steps): 17 s on 16 vCPUs (Intel Xeon).", "r²SCAN single point with band energies, 4 runs (19 atoms, 175 k-points): from 12 s (bands at 98 k-points) to 29 s (bands at 74 k-points) on 16 vCPUs, summing to 77 s.", "Together these used 70 vCPU-minutes."]}}